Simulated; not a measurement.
{"formula": "CaFeAl11", "space_group": "C2/m", "property": "relaxed structure and formation energy", "method": {"name": "r²SCAN", "program": "dft", "known_error": "On magnetic metals in our tests, it missed measured formation enthalpies by 0.08 eV per atom and volumes by 2% on average. Its competing phases and elements may have used any of our builds. Put on one zero, their energies agreed within 0.13 meV per atom in nine of ten, but about one magnetic run in fifty ended in another state."}, "notes": ["A learned potential took the relaxation's first steps, and DFT finished it. No distortion of lower symmetry was looked for, except any that an order of spins or orbitals brings, so the crystal may be unstable against one.", "The hull is built from a list of measured and predicted phases of these elements, in the same method. Most of those were relaxed by a learned potential and then loosely by DFT, which in a few left the potential's cell as it was.", "In our tests the cohesive energies of 22 transition metals missed by 0.4 eV per atom on average, and a compound carries its elements' errors in proportion.", "The states at the Fermi level are averaged over about 0.1 eV.", "A label such as Al1 counts that element's sites, in the structure's order.", "The formation energy is relative to fcc Ca, ferromagnetic bcc Fe and fcc Al.", "Our list of phases has no other structure of this formula, so none was compared.", "r²SCAN puts the magnetic metals Cr, Fe and Co too low in energy beside many of their compounds, so one that has been made can seem unstable, most of all where that element is among its competing phases. In our tests, the formation energies of CoSb, Co₂P, Zr₂Co, HfCo₂, FeGe, FeSi and Cr₃Si lay about 0.1 to 0.2 eV per atom above measured ones, but those of Pt's alloys with Cr or Fe (CrPt₃, FePt, FePt₃ and Fe₃Pt) lay about as far below.", "r²SCAN can give a metal moments that are too large, or that the real one lacks, and can choose the wrong order."], "structure": {"cell": {"a": 5.169, "b": 12.715, "c": 7.039, "beta": 110.33}, "sites": [["Ca", "2a", 0, 0, 0], ["Fe", "2d", 0, 0.5, 0.5], ["Al", "2c", 0, 0, 0.5], ["Al", "4e", 0.25, 0.25, 0], ["Al", "8j", 0.1042, 0.3919, 0.2288], ["Al", "8j", 0.1894, 0.1729, 0.3603]], "relaxed_in": "r²SCAN", "before_relaxation": {"source": "a calculated one from the Alexandria database", "space_group": "C2/m", "cell": {"a": 5.177, "b": 12.672, "c": 7.114, "beta": 109.65}, "sites": [["Ca", "2a", 0, 0, 0], ["Fe", "2d", 0, 0.5, 0.5], ["Al", "2c", 0, 0, 0.5], ["Al", "4e", 0.25, 0.25, 0], ["Al", "8j", 0.1057, 0.393, 0.2301], ["Al", "8j", 0.1933, 0.1715, 0.3629]]}}, "values": {"formation_energy_eV_per_atom": -0.12, "energy_above_hull_meV_per_atom": 39, "cohesive_energy_eV_per_atom": 3.68, "band_gap_eV": 0.0, "states_at_fermi_level_per_eV_per_atom": 0.41, "unenhanced_sommerfeld_coefficient_mJ_per_K2_per_mol_of_atoms": 0.96, "density_g_per_cm3": 3.01, "volume_Å3_per_atom": 16.68, "magnetic_order": "antiferromagnetic", "kind_of_order_is_decided_in_this_method": true, "net_moment_μB_per_formula_unit": 0.0, "dimensions_of_bonding": 3, "is_polar": false, "nearest_neighbours_Å": {"Fe–Al": 2.56, "Al–Al": 2.58, "Ca–Al": 3.24}, "neighbours": {"Ca": "18 Al at 3.24 to 3.52 Å and 2 Fe at 3.57 Å", "Fe": "10 Al (4 at 2.56, 2 at 2.58 and 4 at 2.70 Å) and 2 Ca at 3.57 Å [icosahedron]", "Al1": "2 Fe at 2.58 Å, 8 Al (4 at 2.65 and 4 at 2.73 Å) and 2 Ca at 3.52 Å [icosahedron]", "Al2": "10 Al at 2.58 to 2.92 Å and 2 Ca at 3.43 Å [icosahedron]", "Al3": "1 Fe at 2.56 Å, 9 Al at 2.65 to 3.02 Å and 2 Ca at 3.28 and 3.31 Å [distorted icosahedron]", "Al4": "12 Al at 2.69 to 3.24 Å, 1 Fe at 2.70 Å and 1 Ca at 3.24 Å"}, "lowest_mixture_of_other_formulas": [{"formula": "CaFe2Al10", "space_group": "Cmcm", "share_of_atoms": 0.5, "formation_energy_eV_per_atom": -0.234, "structure_is_from": "Alexandria"}, {"formula": "Al", "share_of_atoms": 0.385}, {"formula": "CaAl2", "space_group": "Fd-3m", "share_of_atoms": 0.115, "formation_energy_eV_per_atom": -0.363, "structure_is_from": "the Materials Project"}], "energy_above_that_mixture_meV_per_atom": 39}, "run_times": {"relaxation_and_ground_state": ["The learned potential PET-OMat, first guess at the structure, which DFT may not use (13 atoms): 13 s on 4 vCPUs (AMD EPYC).", "r²SCAN single point (13 atoms, 48 k-points, spin-polarised): 12 s on 4 vCPUs (AMD EPYC).", "r²SCAN single point, 16 runs: from 6 s (13 atoms, 240 k-points, spin-polarised, light settings) to 29 s (26 atoms, 216 k-points, spin-polarised) on 16 vCPUs (AMD EPYC), summing to 3.9 min.", "r²SCAN relaxation, 4 runs (spin-polarised): from 21 s (13 atoms, 192 k-points, 6 steps) to 42 s (26 atoms, 216 k-points, 5 steps) on 16 vCPUs (AMD EPYC), summing to 2.0 min.", "r²SCAN single point with band energies (26 atoms, 216 k-points, bands at 156 k-points, spin-polarised): 56 s on 16 vCPUs (AMD EPYC).", "Together these used 1.8 vCPU-hours."]}}